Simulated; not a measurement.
{"formula": "Rb2NbF7", "space_group": "C2/c", "property": "relaxed structure and formation energy", "method": {"name": "r²SCAN", "program": "dft", "known_error": "On oxides and halides in our tests, it missed measured formation enthalpies by 0.07 eV per atom and volumes by 1% on average. Its competing phases and elements may have used any of our builds. Put on one zero, their energies agreed within 0.13 meV per atom in nine of ten, but about one magnetic run in fifty ended in another state."}, "notes": ["The hull is built from a list of measured and predicted phases of these elements, in the same method. Most of those were relaxed by a learned potential and then loosely by DFT, which in a few left the potential's cell as it was.", "In our tests the cohesive energies of 22 transition metals missed by 0.4 eV per atom on average, and a compound carries its elements' errors in proportion.", "A label such as F1 counts that element's sites, in the structure's order.", "The formation energy is relative to bcc Rb, bcc Nb and F₂ molecules.", "The gap of a halide in r²SCAN is typically 25 to 35% too narrow, by our tests."], "caution": "Some of these results are doubtful; see the notes after them.", "values": {"formation_energy_eV_per_atom": -3.351, "energy_above_hull_meV_per_atom": 25, "cohesive_energy_eV_per_atom": 4.76, "band_gap_eV": 5.35, "gap_is_direct": true, "least_direct_gap_eV": 5.35, "density_g_per_cm3": 3.85, "volume_Å3_per_atom": 17.13, "magnetic_order": "none", "dimensions_of_bonding": 3, "is_polar": false, "nearest_neighbours_Å": {"Nb–F": 1.94, "Rb–F": 2.73}, "neighbours": {"Rb": "9 F (7 at 2.73 to 2.94 and 2 at 3.38 to 3.64 Å) [3 more F at 3.88 to 3.90 Å]", "Nb": "7 F at 1.94 to 2.02 Å", "F1": "1 Nb at 2.02 Å and 4 Rb (2 at 2.73 and 2 at 3.64 Å)", "F2": "1 Nb at 1.94 Å and 2 Rb at 2.80 and 2.94 Å", "F3": "1 Nb at 1.97 Å and 2 Rb at 2.79 and 2.92 Å", "F4": "1 Nb at 1.96 Å and 3 Rb (2 at 2.85 and 1 at 3.38 Å)"}, "shortest_distances_of_other_pairs_Å": {"Rb–Nb": 3.92}, "lowest_mixture_of_other_formulas": [{"formula": "Rb3NbF8", "space_group": "P6_3mc", "share_of_atoms": 0.6, "formation_energy_eV_per_atom": -3.307, "structure_is_by_analogy": true}, {"formula": "RbNbF6", "space_group": "R-3", "share_of_atoms": 0.4, "formation_energy_eV_per_atom": -3.415, "structure_is_by_analogy": true}], "energy_above_that_mixture_meV_per_atom": -1}, "structure": {"cell": {"a": 14.146, "b": 6.892, "c": 9.23, "beta": 130.41}, "sites": [["Rb", "8f", 0.1756, 0.0403, 0.2545], ["Nb", "4e", 0, 0.5737, 0.25], ["F", "4e", 0, 0.8673, 0.25], ["F", "8f", 0.077, 0.3612, 0.0106], ["F", "8f", 0.106, 0.3456, 0.3897], ["F", "8f", 0.153, 0.3621, 0.7987]], "relaxed_in": "r²SCAN", "before_relaxation": {"source": "a calculated one from the Alexandria database", "space_group": "C2/c", "cell": {"a": 14.268, "b": 7.223, "c": 9.968, "beta": 129.87}, "sites": [["Rb", "8f", 0.1841, 0.0732, 0.2732], ["Nb", "4e", 0, 0.6134, 0.25], ["F", "4e", 0, 0.8962, 0.25], ["F", "8f", 0.0967, 0.3386, 0.0025], ["F", "8f", 0.1109, 0.3927, 0.3563], ["F", "8f", 0.1362, 0.3186, 0.7514]]}}, "notes_on_the_results": {"notes": ["DFT reaches this structure both by itself and after a learned potential has taken the relaxation's first steps. No distortion of lower symmetry was looked for, except any that an order of spins or orbitals brings, so the crystal may be unstable against one.", "The crystal's relaxation moved far from the starting structure.", "The crystal lies 25 meV per atom above another structure of this formula, one built by analogy with a form of K₂NbF₇, in space group P2_1/c. That structure has a formation energy of −3.376 eV per atom and 17.5 Å³ per atom, and is listed with 40 atoms in its primitive cell. On its own mesh of k-points, that structure's gap is 5.4 eV in r²SCAN.", "No moments survive from a start with parallel spins.", "The band gap is direct, at a point near k = (0, 0.54, 0). The valence bands are as high at a point near k = (0, 0.33, 0), to within 0.01 eV. Here k is in the reciprocal axes of the conventional cell."]}, "run_times": {"relaxation_and_ground_state": ["The learned potential PET-MAD, first guess at the structure, which DFT may not use (20 atoms): 14 s on 4 vCPUs (AMD EPYC).", "r²SCAN single point (20 atoms, 36 k-points, spin-polarised): 21 s on 4 vCPUs (AMD EPYC).", "r²SCAN single point, 2 runs (20 atoms): 7 s (36 k-points, spin-polarised) and 13 s (135 k-points) on 16 vCPUs (AMD EPYC).", "r²SCAN relaxation, 3 runs (20 atoms): from 7 s (24 k-points, 2 steps) to 10 s (18 k-points, 8 steps) on 16 vCPUs (AMD EPYC), summing to 26 s.", "r²SCAN single point with band energies, 2 runs (20 atoms, 36 k-points): 8 s (bands at 23 k-points) and 11 s (bands at 68 k-points) on 16 vCPUs (AMD EPYC).", "Together these used 20 vCPU-minutes."]}}